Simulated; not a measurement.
{"formula": "LiBe2PH2", "space_group": "P2_1/m", "property": "band gap", "method": {"name": "HSE06, without phonons or spin–orbit coupling, but for the values that name the coupling", "program": "dft", "known_error": "In our tests on 150 semiconductors to which it gave 1 to 4 eV, HSE06 missed the measured gap by 0.3 eV on average, and was up to about 1 eV too narrow in ionic ones."}, "notes": ["HSE06's band edges were sought on its k-mesh, at points where the ground state's bands lie at or near their edges, and where its own levels pointed to a narrower gap. So a place that symmetry doesn't fix is usually taken from those bands, and is only rough.", "Coordinates of k are in the reciprocal axes of the conventional cell."], "structure": {"cell": {"a": 5.862, "b": 4.269, "c": 6.315, "beta": 116.87}, "sites": [["Li", "2e", 0.009, 0.25, 0.3212], ["Be", "4f", 0.3628, 0.0003, 0.0968], ["P", "2e", 0.2776, 0.25, 0.7698], ["H", "2e", 0.3438, 0.25, 0.2537], ["H", "2e", 0.8271, 0.25, 0.9403]], "relaxed_in": "r²SCAN", "starting_structure": "a calculated one from the Alexandria database"}, "values": {"band_gap_eV": 3.81, "gap_type": "indirect", "valence_top_at": "zone-boundary point k = (0.5, 0, −0.5)", "conduction_bottom_at": "near k = (0, 0.21, 0.5)", "least_direct_gap_eV": 4.22, "least_direct_gap_at": "zone-boundary point k = (0.5, 0, −0.5)", "band_gap_with_spin_orbit_eV": 3.8}, "ground_state": {"method": "r²SCAN", "program": "dft", "energy_above_hull_meV_per_atom": 0, "band_gap_eV": 3.38, "magnetic_order": "none"}, "notes_on_the_results": {"notes": ["The gap with spin–orbit coupling is HSE06's, less the 0.01 eV that the coupling takes from the gap in r²SCAN on this structure."]}, "run_times": {"this_property": ["HSE06 single point with band energies (12 atoms, 48 k-points, bands at 4 k-points): 7 s on 16 vCPUs (AMD EPYC).", "r²SCAN+SOC single point with band energies (12 atoms, 72 k-points, with a search for the band edges over many further k-points): 4 s on 16 vCPUs (AMD EPYC).", "Together these used 2.9 vCPU-minutes.", "Of these, the runs added for a study of the band edges with spin–orbit coupling (methods run: r²SCAN+SOC) used 64 vCPU-seconds.", "A calculation may also rest on runs that weren't added for it."]}}